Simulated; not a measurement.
{"formula": "SrMgCuSn2", "space_group": "I-4m2", "property": "optical response and colour of a metal", "method": {"name": "r²SCAN", "program": "dft", "known_error": "In our tests on 21 metals, its reflectance near 633 nm missed the measured one by 4 percentage points in the median, but by 19 to 28 in copper, TiN and AuAl₂, and in an earlier test by 38 in VN."}, "notes": ["The spectrum is that of independent particles, without local fields or spin–orbit coupling. The free electrons' damping isn't calculated, but taken as 0.1 eV. The transitions between bands are smeared by 0.1 eV, and their lifetimes, which would smooth peaks and dips, are left out.", "A reflectance is a flat surface's at normal incidence, and the colour is that of its mirror reflection in daylight. They and ε are means over polarisations. The film is free-standing and has that mean ε, and the sunlight is AM1.5G. The sphere is far smaller than the wavelength, and a value for a range is a mean over photon energy. The dip is the lowest clear local minimum from 390 to 750 nm, and its place is only rough.", "r²SCAN puts the filled d bands of Cu too high, so any transitions from them begin too low, in a true metal by some tenths of an eV.", "The lowest plasmon is taken as the first energy at which ε₁ rises through zero with an ε₂ under 2, or under 5 if that zero is sharp. The strongest peak of energy loss can lie far higher. Over 8 eV ε₁ often grazes zero, so the plasmon can be many eV wide, and another zero could have counted. Its energy hasn't been tested against measurement."], "values": {"unscreened_plasma_energy_of_free_electrons_eV": 4.18, "least_unscreened_plasma_energy_over_polarisations_eV": 3.4, "polarisation_of_plasmon_and_onset": "across c", "lowest_plasmon_eV": 12.42, "interband_onset_eV": null, "reflectance_percent": {"450 nm": 47, "550 nm": 50, "633 nm": 45, "650 nm": 44}, "permittivity_at_633_nm": {"ε1": 4.4, "ε2": 16}, "dip_in_reflectance": {"wavelength_nm": 410, "reflectance_percent": 43}, "interband_ε2": {"0.5 eV": 8.6, "0.75 eV": 11, "1 eV": 11, "1.25 eV": 12, "1.5 eV": 21, "2 eV": 15, "3 eV": 11, "5 eV": 6.1}, "colour_CIELAB": {"L*": 75, "a*": -5, "b*": 1, "C*": 5}, "sunlight_absorbed_by_an_opaque_piece_percent": 50, "daylight_through_a_10_nm_film_percent": 26, "width_of_hyperbolic_range_eV": 0.0, "absorption_of_a_small_sphere_in_water_um2_per_um3": {"400 to 700 nm": 14, "700 to 1350 nm": 8.7}, "mean_interband_ε2_from_800_to_2500_nm": 13}, "structure": {"cell": {"a": 4.559, "c": 12.02}, "sites": [["Sr", "2a", 0, 0, 0], ["Mg", "2c", 0, 0.5, 0.25], ["Cu", "2d", 0, 0.5, 0.75], ["Sn", "4e", 0, 0, 0.3812]], "relaxed_in": "r²SCAN", "starting_structure": "a calculated one from the Alexandria database"}, "ground_state": {"method": "r²SCAN", "program": "dft", "energy_above_hull_meV_per_atom": 47, "magnetic_order": "none"}, "notes_on_the_results": {"notes": ["The free electrons' plasma energy is 4.18 eV (4.5 across c and 3.4 along c). The plasmon is given for light polarised across c, where the crystal conducts best. That polarisation's ε₁ first rises through zero at 1.22 eV, but with an ε₂ of 6.7 that is too damped to count as a plasmon. The lowest zero that is sharp, or has little loss, is the plasmon at 12.42 eV.", "Up to 8 eV, the mean ε₂ of the transitions between bands has local peaks of 21 at 1.6 eV, 17 at 2.4 eV and 15 at 3.7 eV. For light polarised across c, the ε₂ of the transitions between bands is already over 1 at 0.3 eV, the lowest energy that is looked at, so no onset is given. A clear window, in which it stays under 1 just above the plasmon, is looked for only where the plasmon lies under 5 eV.", "At 633 nm, by axis, ε is 9.0 + 9.5i across c and −4.9 + 28i along c. Depending on the polarisation, it reflects 36% across c and 62% along c, a contrast of 26 points.", "Between 0.5 and 5 eV, a small sphere of it in water absorbs with its most prominent peak at 1.13 eV, where its cross-section for each volume is 13 μm² per μm³ and ε is −2.8 + 6.8i for the polarisation that absorbs most. By 5 eV that cross-section has risen further, to 87. The sphere's plasmon needs ε₁ near −3.5 and a small ε₂.", "From 1.67 eV to 3.43 eV, ε₁ is negative for one polarisation and positive for another, and that is the widest of several such stretches. But to count as hyperbolic it has to be larger in size than ε₂ in both, and no such range is 0.05 eV wide. Within that stretch it comes nearest at 3.12 eV, where ε is 5.1 + 12i across c and −4.1 + 12i along c."]}, "run_times": {"this_property": ["r²SCAN single point with independent-particle optics (5 atoms, 512 k-points, 75 bands, k·p interpolation between the k-points): 53 s on 4 vCPUs (AMD EPYC)."]}}